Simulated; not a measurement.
{"material": "amorphous SiO₂/largely crystalline HfO₂ with an oxide layer of 50% Ge and 50% Lu", "family": "dipole layers between amorphous silica and largely crystalline hafnia", "design": {"dopant": "Ge", "codopant": "Lu", "share": 50}, "added_cations_1e14_per_cm2": {"Ge": 3.63, "Lu": 3.63}, "method": "Learned potentials made this structure. NEP89 quenched the two films, and PET-MAD relaxed them, and then, with every mass set to 25 u, melted the middle of the stack at 5000 K, held it at 3200 K for 4.5 ps, cooled it to 1400 K in 9 ps and then to 100 K, and relaxed it. r²SCAN at 500 eV (PAW, Γ point, dipole correction) then relaxed it for up to 12 steps, towards 0.12 eV/Å. Atoms tagged 0 stayed where the potentials put them, and those tagged 2 moved as one body. The undoped stacks' and crystalline oxides' values were calculated beforehand in the DFT code, with the same PAW files. A threshold shift is the vacuum step of a blank, which is the same stack with a layer of HfO₂, less this stack's.", "check_against_measurements": "This method missed its check: for six elements, differences between mean shifts were 0.32 V off, where 0.25 was allowed and predicting no change gives 0.44. That supports a large change's direction, and not its size. The other quantities are unchecked. No measured shift was compared for Ge. No measured shift was compared for Lu.", "limits": "There is no silicon channel, gate metal or fixed charge, and the layer was put at the interface by hand. The potentials have no explicit long-range electrostatics. PET-MAD's energies favour large dipoles more than r²SCAN's do, so it probably exaggerates differences between layers. The slab's free faces can set its gap. The melt's height is fixed by an assumed volume for each oxide, which the added thickness mostly repeats.", "note": "This is one small glass. Its step scatters from glass to glass by 0.6 to 1.2 V, depending on the layer, so only the mean of many is a prediction. A state's shares are as the DFT code divides it among the atoms, and another division would give other shares.", "zero_of_the_shifts": "The blank only adds HfO₂ to HfO₂, which should shift nothing, yet its vacuum step lies 0.26 ± 0.05 V from that of the stack with no layer, for an unknown cause. So the zero of these shifts is unsure by about that much, and those from the blank were mostly more negative than the measured ones. This layer's mean shift is negative from the blank and positive from the stack with no layer, so the calculation doesn't show which way it moves a threshold.", "threshold_shift_of_all_cells_V": {"mean": -0.124, "standard_error": 0.075, "cells": 124, "mean_from_the_stack_with_no_layer": 0.142}, "r2SCAN": {"vacuum_step_hafnia_less_silica_eV": 0.39, "slab_gap_eV": 3.002, "highest_filled_state_shares": {"Si": 0.0, "O": 0.95, "Hf": 0.05, "Lu": 0.0, "Ge": 0.0}, "lowest_empty_state_shares": {"Si": 0.14, "O": 0.58, "Hf": 0.01, "Lu": 0.06, "Ge": 0.21}, "threshold_shift_V": -1.916, "largest_force_left_eV_per_angstrom": 0.088, "dopants": {"Ge": {"effective_coordination_number": 4.13, "oxygen_bond_angstrom": 1.772, "share_of_its_oxygens_on_Si": 0.38, "share_of_its_oxygens_on_Hf": 0.5}, "Lu": {"effective_coordination_number": 4.31, "oxygen_bond_angstrom": 2.133, "share_of_its_oxygens_on_Si": 0.63, "share_of_its_oxygens_on_Hf": 0.47}}, "Si_O_Si_bridges": 39, "oxygens_on_one_Si": 18, "O_O_bonds": 0}, "structure_from_the_learned_potentials": {"cell_angstrom": [10.5, 10.5, 29.0], "elements": "Si Si O O Si O Si O Si Si O O O O O O Si O O Si O O Si O O O O O Si O O O O Si O O Si Si O O Si O Si Si O O Si Si O O O O O O Si O O O O O O O Si O O Si O Si Si O O Si O O O Hf Hf O Hf Hf O Hf Hf O O O O O O Hf O O O O O O O O O Hf Hf O O O Hf Hf O O O Hf O O O O Hf O Hf O O Hf Hf O Hf Hf Hf Hf O O O O O Hf O Hf O O O O O Hf O O O Hf O Lu Lu Ge O Ge O O O Ge O O Lu O O O O Lu Ge O O O", "tags": "1010111100011110001000011011000000011001111000111010100111000110000100011122122211121221221112212221211211121222212111221211212111222211212111221111111111111111111111", "positions_angstrom": [[0.951, 4.36, 11.584], [3.743, 7.962, 6.113], [0.674, 8.371, 14.985], [6.683, 7.696, 8.008], [9.628, 4.201, 13.977], [1.218, 7.782, 9.497], [4.226, 9.682, 16.381], [2.67, 5.565, 9.078], [7.82, 4.75, 7.166], [2.595, 2.684, 7.442], [5.491, 1.182, 6.279], [1.721, 0.738, 13.797], [5.727, 8.246, 12.532], [3.721, 7.531, 10.893], [6.958, 2.259, 15.496], [7.615, 5.301, 8.684], [2.109, 6.927, 8.422], [10.08, 1.79, 8.279], [6.252, 6.772, 10.425], [6.416, 6.373, 8.892], [4.412, 10.348, 8.241], [3.906, 3.559, 7.762], [4.159, 0.345, 6.705], [6.446, 0.215, 13.317], [5.755, 10.138, 10.735], [9.396, 4.462, 7.003], [4.034, 1.444, 10.387], [3.909, 10.133, 12.834], [6.806, 7.455, 6.396], [1.114, 6.364, 7.29], [6.284, 1.548, 8.776], [2.072, 2.208, 8.879], [2.573, 7.153, 5.261], [4.028, 4.717, 8.883], [5.128, 5.672, 8.23], [0.169, 3.574, 10.219], [10.032, 7.946, 9.536], [6.64, 1.864, 7.21], [7.368, 5.939, 6.141], [6.893, 4.17, 11.319], [0.116, 1.126, 13.968], [10.002, 4.6, 12.382], [0.195, 10.13, 11.434], [9.496, 8.738, 6.468], [3.752, 9.564, 5.813], [1.523, 3.654, 6.769], [5.445, 9.854, 12.341], [0.615, 2.091, 9.502], [4.475, 4.241, 10.342], [0.493, 5.216, 5.073], [8.019, 4.2, 13.934], [6.892, 3.44, 6.933], [0.796, 0.891, 10.576], [9.544, 8.254, 8.029], [1.056, 6.641, 5.698], [1.44, 5.894, 11.444], [9.771, 9.271, 10.442], [1.337, 9.032, 12.033], [3.296, 7.754, 7.677], [2.926, 1.389, 6.552], [8.011, 1.134, 6.813], [9.363, 6.676, 10.2], [5.346, 4.191, 11.751], [10.473, 7.84, 5.516], [5.292, 7.533, 5.78], [9.605, 1.288, 6.785], [10.063, 10.273, 6.403], [5.106, 0.632, 9.559], [0.107, 3.94, 6.065], [7.954, 8.522, 5.926], [10.096, 2.412, 5.676], [5.15, 7.079, 11.59], [10.022, 0.463, 15.245], [5.05, 9.654, 17.759], [1.971, 3.961, 22.11], [8.69, 0.46, 23.492], [7.367, 8.884, 17.704], [4.689, 7.465, 21.916], [3.444, 0.462, 23.501], [6.105, 2.211, 22.391], [3.642, 5.419, 19.276], [1.929, 2.081, 18.685], [9.963, 3.756, 19.754], [9.941, 3.964, 21.906], [2.328, 6.039, 16.417], [9.94, 0.463, 21.91], [4.74, 2.215, 23.868], [7.376, 10.129, 16.023], [4.69, 0.466, 21.914], [0.857, 5.712, 22.392], [0.898, 2.326, 20.293], [6.858, 0.774, 18.51], [5.86, 2.136, 20.334], [9.938, 7.463, 21.906], [1.97, 7.464, 22.111], [5.606, 9.162, 20.214], [9.988, 2.214, 23.866], [7.548, 9.213, 23.915], [7.547, 5.708, 23.92], [2.329, 9.289, 14.342], [6.104, 9.212, 22.394], [8.475, 2.581, 20.481], [0.715, 5.801, 20.203], [2.297, 2.212, 23.927], [1.538, 9.399, 18.45], [9.801, 7.401, 19.787], [9.019, 5.448, 19.146], [2.298, 9.212, 23.926], [0.602, 8.976, 20.149], [3.442, 7.462, 23.503], [7.219, 0.462, 22.1], [4.69, 3.969, 21.916], [1.97, 0.462, 22.113], [0.786, 0.726, 17.823], [0.857, 2.212, 22.395], [2.911, 0.16, 19.252], [7.3, 5.764, 18.196], [3.882, 2.506, 18.823], [9.989, 9.208, 23.866], [8.693, 7.458, 23.492], [4.896, 3.953, 19.833], [7.546, 2.209, 23.915], [4.936, 0.437, 19.542], [4.737, 7.378, 19.616], [0.856, 9.211, 22.394], [10.223, 7.028, 16.008], [7.22, 3.962, 22.101], [7.754, 4.807, 16.544], [4.699, 0.508, 15.532], [0.437, 7.371, 17.933], [7.216, 7.46, 22.108], [3.442, 3.962, 23.502], [9.988, 5.709, 23.863], [8.693, 3.959, 23.491], [7.893, 7.649, 19.303], [5.972, 5.764, 20.214], [4.739, 5.713, 23.878], [1.157, 3.934, 18.255], [2.296, 5.712, 23.922], [1.941, 5.869, 18.353], [5.815, 7.162, 17.91], [8.355, 7.392, 16.641], [4.741, 9.214, 23.872], [6.102, 5.71, 22.399], [8.992, 2.68, 18.104], [8.667, 4.789, 10.635], [3.884, 6.298, 15.036], [7.479, 2.325, 19.102], [2.914, 7.827, 18.839], [2.197, 7.434, 11.774], [2.586, 9.778, 16.451], [4.866, 3.05, 12.741], [9.171, 9.544, 18.107], [6.387, 0.67, 15.023], [1.946, 3.33, 12.169], [2.724, 7.386, 13.454], [9.206, 0.832, 17.042], [10.23, 5.351, 14.927], [4.24, 8.413, 15.33], [5.348, 4.848, 15.2], [9.944, 0.374, 12.646], [3.324, 1.744, 12.293], [6.865, 4.038, 15.279], [6.518, 3.828, 18.617], [4.975, 5.703, 12.439], [10.315, 2.736, 14.078]]}, "structure_after_r2SCAN": {"cell_angstrom": [10.5, 10.5, 29.0], "elements": "Si Si O O Si O Si O Si Si O O O O O O Si O O Si O O Si O O O O O Si O O O O Si O O Si Si O O Si O Si Si O O Si Si O O O O O O Si O O O O O O O Si O O Si O Si Si O O Si O O O Hf Hf O Hf Hf O Hf Hf O O O O O O Hf O O O O O O O O O Hf Hf O O O Hf Hf O O O Hf O O O O Hf O Hf O O Hf Hf O Hf Hf Hf Hf O O O O O Hf O Hf O O O O O Hf O O O Hf O Lu Lu Ge O Ge O O O Ge O O Lu O O O O Lu Ge O O O", "tags": "1010111100011110001000011011000000011001111000111010100111000110000100011122122211121221221112212221211211121222212111221211212111222211212111221111111111111111111111", "positions_angstrom": [[1.008, 4.342, 11.528], [3.743, 7.962, 6.113], [0.831, 8.317, 14.909], [6.683, 7.696, 8.008], [9.744, 4.113, 13.946], [1.226, 7.788, 9.48], [4.49, 9.54, 16.254], [2.665, 5.556, 9.055], [7.82, 4.75, 7.166], [2.595, 2.684, 7.442], [5.491, 1.182, 6.279], [1.823, 0.676, 13.756], [5.805, 8.21, 12.486], [3.771, 7.489, 10.834], [7.184, 2.11, 15.422], [7.615, 5.301, 8.684], [2.109, 6.927, 8.422], [10.08, 1.79, 8.279], [6.294, 6.736, 10.43], [6.416, 6.373, 8.892], [4.412, 10.348, 8.241], [3.906, 3.559, 7.762], [4.159, 0.345, 6.705], [6.628, 0.137, 13.228], [5.818, 10.111, 10.681], [9.396, 4.462, 7.003], [4.063, 1.424, 10.381], [4.029, 10.099, 12.788], [6.806, 7.455, 6.396], [1.114, 6.364, 7.29], [6.284, 1.548, 8.776], [2.072, 2.208, 8.879], [2.573, 7.153, 5.261], [4.028, 4.717, 8.883], [5.128, 5.672, 8.23], [0.187, 3.561, 10.185], [10.04, 7.937, 9.532], [6.64, 1.864, 7.21], [7.368, 5.939, 6.141], [6.874, 4.138, 11.275], [0.22, 1.054, 13.939], [10.086, 4.552, 12.356], [0.244, 10.094, 11.409], [9.496, 8.738, 6.468], [3.752, 9.564, 5.813], [1.523, 3.654, 6.769], [5.561, 9.823, 12.297], [0.62, 2.078, 9.499], [4.458, 4.244, 10.342], [0.493, 5.216, 5.073], [8.137, 4.083, 13.831], [6.892, 3.44, 6.933], [0.813, 0.855, 10.532], [9.544, 8.254, 8.029], [1.056, 6.641, 5.698], [1.47, 5.887, 11.397], [9.78, 9.25, 10.445], [1.408, 9.012, 11.961], [3.296, 7.754, 7.677], [2.926, 1.389, 6.552], [8.011, 1.134, 6.813], [9.386, 6.657, 10.181], [5.344, 4.166, 11.735], [10.473, 7.84, 5.516], [5.292, 7.533, 5.78], [9.605, 1.288, 6.785], [10.063, 10.273, 6.403], [5.129, 0.612, 9.553], [0.107, 3.94, 6.065], [7.954, 8.522, 5.926], [10.096, 2.412, 5.676], [5.177, 7.058, 11.575], [10.145, 0.359, 15.199], [5.295, 9.548, 17.637], [2.3, 3.81, 21.934], [9.019, 0.309, 23.316], [7.566, 8.767, 17.721], [5.018, 7.315, 21.741], [3.772, 0.312, 23.326], [6.433, 2.061, 22.216], [3.946, 5.27, 19.1], [2.227, 1.931, 18.505], [10.278, 3.622, 19.582], [10.27, 3.814, 21.73], [2.563, 5.917, 16.254], [10.269, 0.312, 21.734], [5.068, 2.065, 23.692], [7.598, 9.926, 15.939], [5.018, 0.315, 21.738], [1.186, 5.562, 22.216], [1.226, 2.199, 20.116], [7.217, 0.601, 18.375], [6.188, 1.989, 20.16], [10.267, 7.313, 21.731], [2.299, 7.313, 21.936], [5.947, 9.016, 20.015], [10.317, 2.064, 23.69], [7.877, 9.062, 23.74], [7.876, 5.557, 23.745], [2.476, 9.231, 14.307], [6.433, 9.062, 22.218], [8.807, 2.436, 20.322], [1.028, 5.663, 20.022], [2.626, 2.062, 23.752], [1.84, 9.246, 18.349], [10.074, 7.287, 19.625], [9.336, 5.32, 18.961], [2.627, 9.062, 23.751], [0.928, 8.828, 20.025], [3.771, 7.312, 23.328], [7.548, 0.311, 21.924], [5.018, 3.819, 21.74], [2.298, 0.312, 21.938], [1.058, 0.557, 17.704], [1.186, 2.061, 22.22], [3.2, 0.016, 19.131], [7.575, 5.644, 18.096], [4.187, 2.326, 18.676], [10.318, 9.058, 23.69], [9.022, 7.308, 23.317], [5.186, 3.799, 19.664], [7.875, 2.059, 23.739], [5.21, 0.307, 19.413], [5.01, 7.222, 19.493], [1.185, 9.061, 22.219], [10.411, 6.94, 15.935], [7.549, 3.812, 21.926], [7.954, 4.706, 16.404], [4.944, 0.375, 15.419], [0.732, 7.236, 17.798], [7.545, 7.309, 21.932], [3.771, 3.811, 23.327], [10.317, 5.559, 23.687], [9.021, 3.809, 23.315], [8.138, 7.463, 19.236], [6.272, 5.597, 20.037], [5.068, 5.562, 23.702], [1.469, 3.783, 18.073], [2.625, 5.562, 23.747], [2.227, 5.722, 18.207], [6.094, 7.061, 17.794], [8.588, 7.265, 16.599], [5.07, 9.064, 23.697], [6.431, 5.559, 22.224], [9.294, 2.574, 17.949], [8.675, 4.788, 10.693], [4.104, 6.171, 14.876], [7.777, 2.196, 18.962], [3.213, 7.677, 18.683], [2.249, 7.415, 11.733], [2.847, 9.669, 16.334], [4.887, 3.03, 12.732], [9.444, 9.31, 18.1], [6.648, 0.511, 14.962], [2.021, 3.31, 12.074], [2.849, 7.363, 13.377], [9.462, 0.635, 17.067], [10.376, 5.258, 14.867], [4.489, 8.272, 15.222], [5.494, 4.643, 15.154], [10.015, 0.34, 12.621], [3.366, 1.694, 12.306], [7.029, 3.876, 15.221], [6.806, 3.67, 18.453], [4.998, 5.683, 12.445], [10.455, 2.663, 14.04]]}, "run_times": ["melt and quench of 2 cells with the learned potential PET-MAD, 64 runs (166 atoms): 2,081 to 5,269 s each on 4 vCPUs (AMD EPYC, Intel Xeon).", "r²SCAN relaxation, 128 runs (166 atoms): 111 to 739 s each on 16 vCPUs (AMD EPYC, Intel Xeon).", "HSE06 single point, 4 runs (166 atoms): 415 to 2,049 s each on 16 vCPUs (AMD EPYC, Intel Xeon)."]}